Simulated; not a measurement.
{"step": "Ta(NH3)I2* → Ta(NH2)I2* + H*", "face": "ε-TaN(10-11)", "about": "Part of a network of reactions for the thermal atomic layer deposition of TaN on itself. The slab was cut from the crystal at rev-vdW-DF2's lattice (a = 5.210, c = 2.913 Å), and is 9.2 Å thick, with its lowest 58% of atoms held and N outermost. In rev-vdW-DF2 it had the lowest surface energy of 12 endings with the film's own formula, of 4 low-index faces that aren't polar, each in its smallest cell. In rev-vdW-DF2's tests of this slab with Cl, CO and an adatom, a finer k-mesh than the energies' moved an energy of adsorption by up to 0.02 eV (0.7%), a wider cell (where the site was the same) by 0.006 eV (0.3%), and more held layers by 0.03 eV (1.1%), where the percentages are of those energies' mean size. Vibrations are taken on a rigid slab, so by the reduced mass the stretch of a bond to one of its N, other than H's, can be a quarter or more too low. The film is taken to be this form of the crystal, though it may grow in another, or be amorphous.", "method": "Plane-wave PAW DFT in our DFT code. rev-vdW-DF2 made the structures and vibrations, from starts that learned potentials proposed, and r²SCAN+rVV10, optB88-vdW and RPBE are single points on those structures. optB88-vdW is close kin to rev-vdW-DF2, so their agreement shows little, and RPBE has no dispersion, so it binds large fragments too weakly. A star marks what is adsorbed. Each fragment is alone in its cell on a clean face, where a film that grows is crowded and rough. Energies are electronic, with no zero-point energy unless they say so. The slab is Ta48N48, with its lowest 56 atoms held, in a cell of 1.12 nm² by 25 Å, with a dipole correction. Its k-mesh is 2×2 shifted for structures and 3×3 shifted for energies, which are extrapolated from a Gaussian smearing of 0.2 eV. Each energy had a search for lower electronic states. rev-vdW-DF2's also tested for a magnet, and the other methods have spin only where it found one. Wavenumbers are with the slab held still, so by the reduced mass the stretch of a bond to one of its atoms is too low, by up to about half where that atom is much the lighter. Reactants and products are each at their lowest found, and apart, from runs that aren't among those timed here. Atoms count as bonded within 1.22 times the sum of their covalent radii plus 0.1 Å, and hollows of different stacking aren't told apart.", "search": "The learned potential PET-MAD began 18 scans and 40 guesses with the bonds half made, and refined the lowest, which it also tried at 24 other places. Another learned potential climbed from 32 copies of the lowest tops. A second search began from a low pose of Ta(NH3)I2* that DFT had relaxed, and DFT also tried pulling that apart. DFT tried 3 of the lowest paths, and a lower one may exist. Moves between sites and conformers are taken to be faster than the step. One calculator jumped between all these structures, which is the likely cause of any warning on its trajectory's energy.", "known_errors": ["Against 15 barriers of small molecules on Ru, Rh, Ir and NiAl, derived from measurements (three are those of functionals that match molecular beams, one of them RPBE), the mean absolute error was 0.41 eV (46% of the mean size) in rev-vdW-DF2, 0.50 (55%) in r²SCAN+rVV10, 0.35 (39%) in optB88-vdW and 0.16 (18%) in RPBE. On average rev-vdW-DF2 put the 7 from the gas 0.56 eV (77%) too low, the 5 splittings on the surface 0.29 eV (31%) too low and the 3 recombinations 0.28 eV (22%) too high. In rev-vdW-DF2, 29 differences between them of over 0.2 eV (0.87 on average) were 58% off, and 86% had the right sign. So rev-vdW-DF2 missed our pass mark (0.2 eV and 25%, with differences under 50% off and 85% right in sign). RPBE met it. Trends between faces are barely tested. No measured case had a halogen, a precursor or a large ligand, or was on Mo or a silicide.", "In all 26 whole reactions that were checked against tabulated enthalpies (of metal halides, carbonyls and RuO₄), all four methods put the way from the gaseous precursor to the film too far uphill, by a mean 1.6 to 1.9 eV a molecule (47% to 57% of the mean size). Their spread doesn't show this error, and how it's shared among the steps is unknown.", "A random 162 steps were searched again on PET-MAD alone, about three times as hard and from another seed. In rev-vdW-DF2 its top was over 0.1 eV lower (about 14% of a typical barrier) in 24, and that much higher in 11. Only 10 of the lower ones were converged saddles that lead to the products, and those were at most 0.5 eV lower.", "As a test of the program alone, VASP made r²SCAN+rVV10 single points on the same structures for 1099 steps of smaller fragments without spin. Its barriers differed from our DFT code's by a mean 0.004 eV (0.6% of their mean size), and by at most 0.03."], "outcome": "The top is a saddle that was converged on DFT's forces, with a negative curvature along its mode. DFT relaxations from its two sides gave the structures before and after it. Those could stop at 0.05 eV/Å, so either may be a shelf and no true minimum.", "top_above_the_reactants_eV": {"r²SCAN+rVV10": 1.27, "optB88-vdW": 1.17, "RPBE": 1.21}, "reaction_energy_eV": {"rev-vdW-DF2": -1.04, "r²SCAN+rVV10": -1.09, "optB88-vdW": -1.15, "RPBE": -1.02, "range": "0.13 eV, 12% of their mean size (0.11 eV without RPBE)", "signs": "agree"}, "rates": {"about": "By transition-state theory, at kT/h over the highest in free energy of the top and the two sides, with no tunnelling, diffusion or count of equivalent paths. Where two fragments meet, a constant is per site, and is to be multiplied by both coverages. The adsorbate's atoms vibrate harmonically on a rigid slab, with imaginary modes and those under 50 cm⁻¹ raised to that, which understates the entropy of what is loosely bound.", "°C": [200, 300, 400], "forward": {"rev-vdW-DF2_zero_point_change_to_the_top_eV": -0.17, "rev-vdW-DF2_prefactor_over_the_top_at_300_°C_per_s": "6.7e+11", "log10_rate_constant_per_s": {"rev-vdW-DF2": [1.0, 2.9, 4.2], "r²SCAN+rVV10": [0.0, 2.1, 3.6], "optB88-vdW": [1.1, 3.0, 4.3], "RPBE": [0.7, 2.6, 4.0], "range": [1.1, 0.9, 0.7], "range_without_RPBE": [1.1, 0.9, 0.7]}}, "backward": {"rev-vdW-DF2_zero_point_change_to_the_top_eV": -0.05, "rev-vdW-DF2_prefactor_over_the_top_at_300_°C_per_s": "1.1e+13", "log10_rate_constant_per_s": {"rev-vdW-DF2": [-10.1, -6.0, -3.1], "r²SCAN+rVV10": [-11.6, -7.3, -4.2], "optB88-vdW": [-11.2, -6.9, -3.9], "RPBE": [-10.2, -6.1, -3.2], "range": [1.5, 1.3, 1.1], "range_without_RPBE": [1.5, 1.3, 1.1]}}}, "in_rev-vdW-DF2": {"apart": {"Ta(NH3)I2*": "Ta to 2 N and 4 Ta; I to 1 Ta; I to 2 Ta", "Ta(NH2)I2*": "Ta to 1 N and 4 Ta; I to 1 Ta; N to 1 Ta", "H*": "H to 2 Ta"}, "along_the_path": {"before": {"eV_against_the_top_on_the_structures_mesh": -0.91, "parting_N4–H5_Å": 1.03, "bonded": "Ta to 1 N and 4 Ta; I to 1 Ta (×2)"}, "top": {"eV_against_the_top_on_the_structures_mesh": 0.0, "parting_N4–H5_Å": 1.42, "bonded": "Ta to 1 N and 4 Ta; I to 1 Ta (×2)"}, "after": {"eV_against_the_top_on_the_structures_mesh": -1.06, "parting_N4–H5_Å": 2.66, "bonded": "Ta to 1 N and 4 Ta; I to 1 Ta (×2); H to 2 Ta"}}, "at_the_top": {"bonds_to_the_slab_Å": {"Ta1–N(s)": [2.15], "Ta1–Ta(s)": [2.76, 2.91, 3.17, 3.33], "I2–Ta(s)": [2.91], "I3–Ta(s)": [2.9]}, "own_bonds_Å": {"Ta1–I2": 2.79, "Ta1–I3": 2.9, "Ta1–N4": 2.08, "Ta1–H5": 1.94, "N4–H6": 1.03, "N4–H7": 1.02}, "bader_charge_e": -0.22, "bader_charges_e": {"Ta1": 1.16, "I2": -0.48, "I3": -0.51, "N4": -1.1, "H5": -0.05, "H6": 0.36, "H7": 0.38}, "work_function_eV": {"clean": 4.28, "with_it": 4.2}, "d_band_centre_of_the_bonded_atoms_when_clean_eV": 0.9, "largest_move_of_a_slab_atom_Å": 0.2, "wavenumbers_cm-1": "1266i 37 43 58 71 95 96 117 155 159 178 234 492 536 658 717 1052 1465 1561 3323 3440", "structure_Å": "Ta1 0.00 0.00 1.26; I2 -1.26 -2.28 2.26; I3 -1.00 2.50 2.35; N4 1.77 0.78 2.03; H5 1.39 1.26 0.76; H6 2.69 0.37 1.81; H7 1.87 1.65 2.56; Ta(s) 1.01 0.29 -1.29; Ta(s) -2.39 0.26 -0.81; Ta(s) -0.33 -2.29 -0.50; Ta(s) -0.31 2.83 -0.45; N(s) 1.36 -1.27 0.18"}}, "run_times": ["a search for a fragment's poses with the learned potential PET-MAD (103 atoms): 795 s on 16 vCPUs (Intel Xeon).", "a search for a step's saddles with the learned potential PET-MAD, 2 runs (103 atoms): 1,210 to 1,513 s each on 16 vCPUs (AMD EPYC).", "rev-vdW-DF2 search for a saddle and its ends in our DFT code, with the learned potential PET-MAD choosing the steps, 4 runs (103 atoms): 1,326 to 9,286 s each on 16 vCPUs (AMD EPYC, Intel Xeon).", "rev-vdW-DF2 relaxation of a slab in our DFT code (96 atoms): 72 s on 16 vCPUs (AMD EPYC).", "rev-vdW-DF2 single point on a slab in our DFT code, with a search for lower electronic states, 3 runs (96 to 103 atoms): 51 to 1,424 s each on 16 vCPUs (Intel Xeon).", "r²SCAN+rVV10 single point on a slab in our DFT code, with a search for lower electronic states, 2 runs (96 to 103 atoms): 505 to 514 s each on 16 vCPUs (Intel Xeon).", "optB88-vdW single point on a slab in our DFT code, with a search for lower electronic states, 2 runs (96 to 103 atoms): 78 to 342 s each on 16 vCPUs (AMD EPYC, Intel Xeon).", "RPBE single point on a slab in our DFT code, with a search for lower electronic states, 2 runs (96 to 103 atoms): 149 to 153 s each on 16 vCPUs (Intel Xeon).", "searches for saddles and their ends with a learned potential, and not DFT (103 atoms): 24 s on one shared H100.", "rev-vdW-DF2 force constants of an adsorbate by finite differences in our DFT code, 2 runs (103 atoms): 442 to 1,005 s each on 16 vCPUs (AMD EPYC, Intel Xeon)."]}